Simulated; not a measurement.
{"formula": "BaCuIn6", "space_group": "P4/mmm", "property": "electric field gradients and quadrupole couplings", "method": {"name": "r²SCAN", "program": "dft", "known_error": "In our tests on 74 crystals, 83 quadrupole couplings of various elements lay typically 10% from the measured ones, and within 25% four times in five, though small ones can be far off."}, "notes": ["Spin–orbit coupling is left out, which can move the gradients at and beside In. In our tests it moved some heavy elements' by next to nothing, and Bi's in Bi₂Se₃ by over half."], "caution": "Some of these results are doubtful; see the notes after them.", "values": {"sites": null}, "structure": {"cell": {"a": 4.864, "c": 8.945}, "sites": [["Ba", "1a", 0, 0, 0], ["Cu", "1b", 0, 0, 0.5], ["In", "2h", 0.5, 0.5, 0.156], ["In", "4i", 0, 0.5, 0.3381]], "relaxed_in": "r²SCAN", "starting_structure": "a calculated one from the Alexandria database"}, "ground_state": {"method": "r²SCAN", "program": "dft", "energy_above_hull_meV_per_atom": 26, "magnetic_order": "none"}, "notes_on_the_results": {"notes": ["The gradients are for atoms at rest. Vzz is the tensor's principal value of largest size, in 10²¹ V/m², and η its asymmetry. C_Q is the size of eQVzz/h, for ⁶³Cu, which has spin 3/2 and Q = −220 mb (Stone, IAEA, INDC(NDS)-0833, 2021). A site's number counts its element's sites in the structure's order. None is given as a value, since a gradient at Cu didn't settle.", "The gradient at Cu didn't settle, since its Vzz of about +0.28 changes by 0.07 on a coarser mesh of k-points.", "Vzz at other sites: Ba +2.47, In1 −1.23, In2 −7.73.", "At another element's site that isn't called unsure, a coarser mesh of k-points may change the gradient by up to a quarter, or by 0.04 × 10²¹ V/m² where it is small."]}, "run_times": {"this_property": ["r²SCAN single point with electric field gradients (8 atoms, 1,960 k-points): 15 s on 16 vCPUs (AMD EPYC).", "r²SCAN single point with electric field gradients (8 atoms, 968 k-points): 25 s on 4 vCPUs (AMD EPYC).", "Together these used 5.7 vCPU-minutes."]}}